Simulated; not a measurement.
{"formula": "Sc8GeAs5", "space_group": "I-4", "property": "relaxed structure and formation energy", "method": {"name": "r²SCAN", "program": "dft", "known_error": "On compounds other than oxides and halides in our tests, it missed measured formation enthalpies by 0.06 eV per atom and volumes by 1.6% on average. Its competing phases and elements may have used any of our builds. Put on one zero, their energies agreed within 0.13 meV per atom in nine of ten, but about one magnetic run in fifty ended in another state."}, "notes": ["A learned potential took the relaxation's first steps, and DFT finished it. No distortion of lower symmetry was looked for, except any that an order of spins or orbitals brings, so the crystal may be unstable against one.", "The hull is built from a list of measured and predicted phases of these elements, in the same method. Most of those were relaxed by a learned potential and then loosely by DFT, which in a few left the potential's cell as it was.", "In our tests the cohesive energies of 22 transition metals missed by 0.4 eV per atom on average, and a compound carries its elements' errors in proportion.", "The states at the Fermi level are averaged over about 0.1 eV.", "A label such as Sc1 counts that element's sites, in the structure's order.", "Our list of phases has no other structure of this formula, so none was compared."], "caution": "Some of these results are doubtful; see the notes after them.", "structure": {"cell": {"a": 8.192, "c": 8.198}, "sites": [["Sc", "8g", 0.0687, 0.1799, 0.3043], ["Sc", "8g", 0.07, 0.3185, 0.9441], ["Ge", "2a", 0, 0, 0], ["As", "2c", 0, 0.5, 0.25], ["As", "8g", 0.124, 0.2503, 0.6242]], "relaxed_in": "r²SCAN", "before_relaxation": {"source": "a calculated one from the Alexandria database", "space_group": "I-4", "cell": {"a": 8.202, "c": 8.185}, "sites": [["Sc", "8g", 0.069, 0.1794, 0.3048], ["Sc", "8g", 0.07, 0.3204, 0.9442], ["Ge", "2a", 0, 0, 0], ["As", "2c", 0, 0.5, 0.25], ["As", "8g", 0.1251, 0.25, 0.6246]]}}, "values": {"formation_energy_eV_per_atom": -1.285, "energy_above_hull_meV_per_atom": 52, "cohesive_energy_eV_per_atom": 4.89, "band_gap_eV": 0.0, "states_at_fermi_level_per_eV_per_atom": 0.62, "unenhanced_sommerfeld_coefficient_mJ_per_K2_per_mol_of_atoms": 1.47, "density_g_per_cm3": 4.87, "volume_Å3_per_atom": 19.65, "magnetic_order": "ferromagnetic", "kind_of_order_is_decided_in_this_method": true, "net_moment_μB_per_formula_unit": 4.74, "dimensions_of_bonding": 3, "is_polar": false, "nearest_neighbours_Å": {"Sc–Ge": 2.71, "Sc–As": 2.72}, "neighbours": {"Sc1": "5 As (3 at 2.72, 1 at 2.96 and 1 at 2.97 Å), 1 Ge at 2.95 Å and 5 Sc at 3.15 to 3.56 Å", "Sc2": "1 Ge at 2.71 Å, 5 As (2 at 2.72, 2 at 2.96 and 1 at 2.97 Å) and 5 Sc at 3.16 to 3.56 Å", "Ge": "8 Sc (4 at 2.71 and 4 at 2.95 Å)", "As1": "8 Sc (4 at 2.72 and 4 at 2.97 Å)", "As2": "8 Sc (4 at 2.72, 3 at 2.96 and 1 at 2.97 Å)"}, "lowest_mixture_of_other_formulas": [{"formula": "Sc3As2", "space_group": "Pnma", "share_of_atoms": 0.476, "formation_energy_eV_per_atom": -1.324, "structure_is_from": "the Materials Project"}, {"formula": "ScAs", "space_group": "Fm-3m", "share_of_atoms": 0.333, "formation_energy_eV_per_atom": -1.593, "structure_is_from": "the Materials Project"}, {"formula": "Sc5Ge3", "space_group": "P6_3/mcm", "share_of_atoms": 0.191, "formation_energy_eV_per_atom": -0.919, "structure_is_from": "the Materials Project"}], "energy_above_that_mixture_meV_per_atom": 52}, "notes_on_the_results": {"notes": ["Through its 5 As, Sc1 shares faces with 2 Sc, edges with 8 Sc, and corners with 13 Sc (Sc–As–Sc 91 to 161°). Through its 5 As, Sc2 shares faces with 3 Sc, edges with 5 Sc, and corners with 16 Sc (Sc–As–Sc 86 to 161°). That count leaves out Ge.", "The formation energy is relative to hcp Sc (ferromagnetic in r²SCAN, unlike the real metal; the moments lower that metal by about 40 meV per Sc atom), diamond Ge and black As (not its usual form).", "DFT often gives a metal weak moments that the real one lacks, so this one's may not be real."]}, "run_times": {"relaxation_and_ground_state": ["The learned potential PET-MAD, first guess at the structure, which DFT may not use (14 atoms): 14 s on 4 vCPUs (AMD EPYC).", "r²SCAN single point, 2 runs (14 atoms): 15 s (32 k-points, spin-polarised) and 18 s (192 k-points, light settings) on 4 vCPUs (AMD EPYC).", "r²SCAN single point, 7 runs: from 13 s (14 atoms, 7×7×7 k-mesh) to 41 s (14 atoms, 7×7×7 k-mesh, spin-polarised) on 16 vCPUs (AMD EPYC), summing to 2.9 min.", "r²SCAN relaxation, 2 runs (14 atoms, 192 k-points): 11 s (4 steps) and 37 s (spin-polarised, 5 steps) on 16 vCPUs (AMD EPYC).", "r²SCAN single point, 6 runs (14 atoms, 192 k-points, spin-polarised, light settings): 43 s to 3.5 min each on 16 vCPUs, summing to 14 min.", "r²SCAN single point with band energies, 3 runs (14 atoms, 7×7×7 k-mesh, spin-polarised): from 34 s (bands at 18 k-points) to 56 s (bands at 118 k-points) on 16 vCPUs (AMD EPYC), summing to 2.1 min.", "Together these used 5.3 vCPU-hours."]}}